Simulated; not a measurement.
{"formula": "LaRh(BO3)2", "space_group": "R-3", "property": "Bader charges", "method": {"name": "r²SCAN, with Bader's analysis of the density", "program": "our DFT code", "known_error": "In our tests on over 100 crystals, our DFT code's and VASP's mean charges of an element differed by 0.01 e in the median, and by about 0.3 e at most, in perchlorates, where our DFT code's match a calculation with all the electrons."}, "notes": ["A Bader charge is not an oxidation state: in a salt it's usually smaller, and in an alloy it also counts how the atoms share the space.", "Our own script averages the atoms' charges, and gives any maximum of the density on a bond between two like atoms of a non-metal or metalloid to those atoms.", "The remaining notes are on the crystal's structure and ground state.", "In our tests on compounds of Rh, Ir, Pd, Pt or Au with oxygen or a halogen, the gap in r²SCAN was typically 30 to 50% narrower than HSE06's, which may itself be too wide."], "values": {"mean_charges_e": {"La": 2.29, "Rh": 1.48, "B": 2.41, "O": -1.43}, "mean_basin_volumes_Å3": {"La": 18.5, "Rh": 11.8, "B": 1.6, "O": 13.3}}, "structure": {"cell": {"a": 4.892, "c": 16.406}, "sites": [["La", "3a", 0, 0, 0], ["Rh", "3b", 0, 0, 0.5], ["B", "6c", 0, 0, 0.2349], ["O", "18f", 0.0381, 0.2979, 0.2398]], "relaxed_in": "r²SCAN", "starting_structure": "a calculated one from the Alexandria database"}, "ground_state": {"method": "r²SCAN", "program": "our DFT code", "energy_above_hull_meV_per_atom": 43, "magnetic_order": "none"}, "run_times": {"this_property": ["Our DFT code, r²SCAN single point with Bader charges (10 atoms, 432 k-points): 18 s on 4 vCPUs (AMD EPYC)."]}}